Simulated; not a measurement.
{"formula": "Li3TbDy2S6", "space_group": "C2/m", "property": "band gap", "method": {"name": "HSE06, without phonons or spin–orbit coupling", "program": "our DFT code", "known_error": "In our tests on six semiconductors with 4f electrons in the core, HSE06's gap was narrower than the measured one, mostly an edge of absorption, by 0.35 eV on average and by up to 0.6."}, "notes": ["HSE06's band edges were sought on its k-mesh, at points where the ground state's bands lie at or near their edges, and where its own levels pointed to a narrower gap. So a place that symmetry doesn't fix is usually taken from those bands, and is only rough.", "Real 4f levels can lie within the gap, and absorb light below it.", "Coordinates of k are in the reciprocal axes of the conventional cell.", "The remaining notes are on the crystal's structure and ground state.", "Tb and Dy are calculated as trivalent, with their 4f electrons held in the core, so those moments and levels are left out. Their PAW files are pslibrary's, regenerated with an added f projector that was set by agreement with VASP."], "values": {"band_gap_eV": 2.82, "gap_type": "indirect", "valence_top_at": "near k = (0, 0.22, 0)", "conduction_bottom_at": "zone-boundary point k = (0, 1, 0)", "least_direct_gap_eV": 3.36, "least_direct_gap_at": "zone-boundary point k = (0.5, 0.5, −0.5)"}, "structure": {"cell": {"a": 6.773, "b": 11.731, "c": 6.572, "beta": 110.09}, "sites": [["Li", "2a", 0, 0, 0], ["Li", "4g", 0, 0.3326, 0], ["Tb", "2d", 0, 0.5, 0.5], ["Dy", "4h", 0, 0.1666, 0.5], ["S", "4i", 0.2487, 0, 0.75], ["S", "8j", 0.2494, 0.1673, 0.2503]], "relaxed_in": "r²SCAN", "starting_structure": "a calculated one from the Alexandria database"}, "ground_state": {"method": "r²SCAN", "program": "our DFT code", "energy_above_hull_meV_per_atom": 0, "band_gap_eV": 2.31, "magnetic_order_without_4f_moments": "none"}, "run_times": {"this_property": ["Our DFT code, HSE06 single point with band energies (12 atoms, 36 k-points, bands at 3 k-points): 2.2 min on 16 vCPUs (Intel Xeon)."]}}